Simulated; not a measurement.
{"formula": "TaMnP", "space_group": "Pnma", "property": "relaxed structure and formation energy", "method": {"name": "r²SCAN", "program": "dft", "known_error": "On magnetic metals in our tests, it missed measured formation enthalpies by 0.08 eV per atom and volumes by 2% on average. Its competing phases and elements may have used any of our builds. Put on one zero, their energies agreed within 0.13 meV per atom in nine of ten, but about one magnetic run in fifty ended in another state."}, "notes": ["A learned potential took the relaxation's first steps, and DFT finished it. No distortion of lower symmetry was looked for, except any that an order of spins or orbitals brings, so the crystal may be unstable against one.", "The values with spin–orbit coupling rest on a further run, with no atom moved and the spins started along c. All the others leave it out.", "The hull is built from a list of measured and predicted phases of these elements, in the same method. Most of those were relaxed by a learned potential and then loosely by DFT, which in a few left the potential's cell as it was.", "In our tests the cohesive energies of 22 transition metals missed by 0.4 eV per atom on average, and a compound carries its elements' errors in proportion.", "The states at the Fermi level are averaged over about 0.1 eV.", "The formation energy is relative to bcc Ta, antiferromagnetic δ-Mn (lower in r²SCAN than its usual form) and black P (measured enthalpies usually start from red P or else from white P, which lies higher).", "Our list of phases has no other structure of this formula, so none was compared.", "r²SCAN can give a metal moments that are too large, or that the real one lacks, and can choose the wrong order."], "values": {"formation_energy_eV_per_atom": -0.78, "energy_above_hull_meV_per_atom": 0, "cohesive_energy_eV_per_atom": 5.64, "band_gap_eV": 0.0, "states_at_fermi_level_per_eV_per_atom": 0.49, "unenhanced_sommerfeld_coefficient_mJ_per_K2_per_mol_of_atoms": 1.15, "density_g_per_cm3": 11.16, "volume_Å3_per_atom": 13.24, "magnetic_order": "antiferromagnetic", "kind_of_order_is_decided_in_this_method": true, "net_moment_μB_per_formula_unit": 0.0, "formation_energy_with_spin_orbit_eV_per_atom": -0.778, "band_gap_with_spin_orbit_eV": 0.0, "states_at_fermi_level_with_spin_orbit_per_eV_per_atom": 0.48, "dimensions_of_bonding": 3, "is_polar": false, "nearest_neighbours_Å": {"Mn–P": 2.33, "Ta–P": 2.56}, "neighbours": {"Ta": "5 P (2 at 2.56, 2 at 2.60 and 1 at 2.64 Å), 6 Mn at 2.78 to 2.98 Å and 4 Ta (2 at 3.03 and 2 at 3.33 Å)", "Mn": "4 P (2 at 2.33, 1 at 2.36 and 1 at 2.39 Å), 2 Mn at 2.62 Å and 6 Ta at 2.78 to 2.98 Å [MnP₄ tetrahedron, angles 96 to 120°]", "P": "4 Mn (2 at 2.33, 1 at 2.36 and 1 at 2.39 Å) and 5 Ta (2 at 2.56, 2 at 2.60 and 1 at 2.64 Å)"}, "lowest_mixture_of_other_formulas": [{"formula": "Ta5Mn4P4", "space_group": "I4/m", "share_of_atoms": 0.722, "formation_energy_eV_per_atom": -0.714, "structure_is_by_analogy": true}, {"formula": "Mn2P", "space_group": "Pnma", "share_of_atoms": 0.167, "formation_energy_eV_per_atom": -0.553, "structure_is_by_analogy": true}, {"formula": "TaP", "space_group": "I4_1md", "share_of_atoms": 0.111, "formation_energy_eV_per_atom": -1.028, "structure_is_from": "the Materials Project"}], "energy_above_that_mixture_meV_per_atom": -57}, "structure": {"cell": {"a": 6.187, "b": 3.489, "c": 7.361}, "sites": [["Ta", "4c", 0.033, 0.25, 0.1664], ["Mn", "4c", 0.1398, 0.25, 0.5614], ["P", "4c", 0.2676, 0.25, 0.8673]], "relaxed_in": "r²SCAN", "before_relaxation": {"source": "a calculated one from the Materials Project", "space_group": "Pnma", "cell": {"a": 6.192, "b": 3.49, "c": 7.372}, "sites": [["Ta", "4c", 0.0329, 0.25, 0.1663], ["Mn", "4c", 0.1401, 0.25, 0.5615], ["P", "4c", 0.2677, 0.25, 0.8673]]}}, "measured": ["The measured magnetic order is antiferromagnetic, in the crystal's own cell, with a small net moment, at 13.5 K, by neutron diffraction, on a powder (Kotegawa et al., arXiv:2409.04064, 2024).", "The measured Néel temperature is 242 K, by electrical resistivity, the higher of two crystals, the other at 225 K (Kotegawa et al., arXiv:2409.04064, 2024).", "A real order can be non-collinear, or repeat over a longer distance than any of the few arrangements that are calculated."], "notes_on_the_results": {"notes": ["Through its 5 P, Ta shares edges with 6 Ta and 6 Mn, and corners with 8 Ta (Ta–P–Ta 137 to 138°) and 8 Mn. Through its 4 P, Mn shares edges with 6 Ta and 2 Mn, and corners with 8 Ta and 8 Mn (Mn–P–Mn 97 to 131°).", "The Mn₂P in the mixture lies 18 meV per atom below a measured form, which is in space group P-62m (COD 1539073).", "The relaxed crystal is itself among the listed phases, one from the Materials Project, and the Materials Project or the COD lists a sample in its space group."]}, "run_times": {"relaxation_and_ground_state": ["r²SCAN single point, 2 runs (12 atoms): 11 s (60 k-points, spin-polarised) and 16 s (270 k-points, light settings) on 4 vCPUs (AMD EPYC).", "r²SCAN single point, 26 runs (spin-polarised): from 6 s (12 atoms, 270 k-points, light settings) to 25 s (24 atoms, 150 k-points, light settings) on 16 vCPUs, summing to 5.5 min.", "r²SCAN relaxation, 3 runs (12 atoms, 240 k-points, spin-polarised): from 20 s (9 steps) to 22 s (6 steps) on 16 vCPUs, summing to 63 s.", "r²SCAN single point with band energies (12 atoms, 540 k-points, bands at 395 k-points, spin-polarised): 35 s on 16 vCPUs (AMD EPYC).", "r²SCAN single point with density of states (12 atoms, 162 k-points, 1,296-point k-mesh for the density of states, spin-polarised): 16 s on 16 vCPUs (AMD EPYC).", "r²SCAN+SOC single point with density of states (12 atoms, 162 k-points, 1,296-point k-mesh for the density of states): 2.8 min on 16 vCPUs (AMD EPYC).", "Together these used 2.8 vCPU-hours."]}}